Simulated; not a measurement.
{"material": "amorphous SiO₂/largely crystalline HfO₂ with an oxide layer of 75% Ce and 25% Gd", "family": "dipole layers between amorphous silica and largely crystalline hafnia", "design": {"dopant": "Ce", "codopant": "Gd", "share": 25}, "added_cations_1e14_per_cm2": {"Ce": 5.44, "Gd": 1.81}, "method": "Learned potentials made this structure. NEP89 quenched the two films, and PET-MAD relaxed them, and then, with every mass set to 25 u, melted the middle of the stack at 5000 K, held it at 3200 K for 4.5 ps, cooled it to 1400 K in 9 ps and then to 100 K, and relaxed it. r²SCAN in VASP at 420 eV (PAW, Γ point, dipole correction) then relaxed it for up to 12 steps, towards 0.12 eV/Å. Atoms tagged 0 stayed where the potentials put them, and those tagged 2 moved as one body. A threshold shift is the vacuum step of a blank, which is the same stack with a layer of HfO₂, less this stack's. The learned potential is poor for open 4f shells, so it melted Y in place of Gd, and only the DFT relaxation tells the two apart. There Gd is trivalent, with its 4f electrons held in the core, so their levels are left out of the gap. Our DFT code has no PAW file of Eu, Gd or Yb with 4f in the core, so VASP calculated these cells. The undoped ones are our DFT code's.", "check_against_measurements": "This method missed its check: for six elements, differences between mean shifts were 0.32 V off, where 0.25 was allowed and predicting no change gives 0.44. That supports a large change's direction, and not its size. The other quantities are unchecked. No measured shift was compared for Ce. Measured with Gd alone, in other stacks: about −0.35 V from a cap of unknown dose, though +0.11 V without the gate's silicon overlayer (Caraveo-Frescas et al., Applied Physics Letters, 2012).", "limits": "There is no silicon channel, gate metal or fixed charge, and the layer was put at the interface by hand. The potentials have no explicit long-range electrostatics. PET-MAD's energies favour large dipoles more than r²SCAN's do, so it probably exaggerates differences between layers. The slab's free faces can set its gap. The melt's height is fixed by an assumed volume for each oxide, which the added thickness mostly repeats.", "note": "This is one small glass. Its step scatters from glass to glass by 0.6 to 1.2 V, depending on the layer, so only the mean of many is a prediction. A state's shares are of its weight inside VASP's PAW spheres, and another division would give other shares.", "zero_of_the_shifts": "The blank only adds HfO₂ to HfO₂, which should shift nothing, yet its vacuum step lies 0.26 ± 0.05 V from that of the stack with no layer, for an unknown cause. So the zero of these shifts is unsure by about that much, and those from the blank were mostly more negative than the measured ones.", "threshold_shift_of_all_cells_V": {"mean": -0.508, "standard_error": 0.065, "cells": 121, "mean_from_the_stack_with_no_layer": -0.233}, "r2SCAN": {"vacuum_step_hafnia_less_silica_eV": -2.06, "slab_gap_eV": 0.863, "highest_filled_state_shares": {"O": 0.67, "Si": 0.0, "Hf": 0.0, "Gd": 0.0, "Ce": 0.33}, "lowest_empty_state_shares": {"O": 0.01, "Si": 0.0, "Hf": 0.0, "Gd": 0.0, "Ce": 0.98}, "threshold_shift_V": 0.599, "largest_force_left_eV_per_angstrom": 0.093, "dopants": {"Ce": {"effective_coordination_number": 4.84, "oxygen_bond_angstrom": 2.199, "share_of_its_oxygens_on_Si": 0.44, "share_of_its_oxygens_on_Hf": 0.48}, "Gd": {"effective_coordination_number": 5.33, "oxygen_bond_angstrom": 2.276, "share_of_its_oxygens_on_Si": 0.27, "share_of_its_oxygens_on_Hf": 0.73}}, "Si_O_Si_bridges": 42, "oxygens_on_one_Si": 12, "O_O_bonds": 0}, "structure_from_the_learned_potentials": {"cell_angstrom": [10.5, 10.5, 30.0], "elements": "O Si O O O O O O O O O O O Si Si Si O O Si Si O O O O Si Si O Si Si O Si O Si O O O O Si O Si Si O O O Si O O O O O Si O O O O O O O Si O Si O Si O O Si Si Si Si O O O Hf O O Hf Hf O O O O O O O O O O O O Hf O O O Hf O Hf O O O O O O Hf O Hf O O Hf Hf Hf O O Hf O O O Hf Hf O O O O Hf O Hf Hf O Hf O Hf O Hf O O Hf Hf O O O Hf O O O Hf O Gd Gd O Ce Ce Ce O Ce O O O O O Ce O O O Ce O O O O", "tags": "01100111000100001100110111110001100100111000001010010110000111100011001111121122222111212221111211212221112211212222112211212122112221122211121211111111111111111111111", "positions_angstrom": [[9.02, 7.674, 6.363], [9.283, 9.427, 13.769], [3.383, 7.941, 11.092], [6.569, 7.898, 8.972], [5.704, 0.952, 8.014], [3.839, 7.854, 13.7], [0.184, 8.464, 17.169], [1.74, 9.457, 9.957], [7.184, 9.766, 6.425], [5.627, 4.313, 5.796], [6.888, 3.154, 7.681], [9.706, 0.141, 14.728], [9.786, 10.264, 6.322], [10.114, 6.482, 6.701], [3.222, 9.884, 6.643], [6.782, 3.162, 6.053], [10.179, 8.964, 12.506], [2.398, 4.592, 10.935], [4.653, 4.762, 7.062], [9.652, 3.538, 6.337], [5.62, 5.977, 10.621], [9.906, 6.402, 12.852], [3.261, 10.345, 8.195], [5.662, 2.531, 10.086], [5.817, 5.403, 12.111], [2.093, 7.891, 10.06], [0.87, 7.206, 10.868], [10.046, 7.538, 11.692], [9.175, 4.836, 8.959], [6.327, 1.685, 5.562], [5.993, 0.391, 6.49], [7.428, 9.866, 10.592], [3.877, 8.826, 12.363], [0.166, 2.249, 6.196], [3.303, 5.57, 6.638], [2.47, 1.95, 14.135], [5.41, 5.811, 8.028], [2.508, 6.942, 7.055], [4.36, 5.375, 12.84], [5.75, 2.426, 11.701], [7.891, 8.633, 9.679], [2.224, 7.022, 8.647], [3.272, 8.268, 6.562], [9.987, 6.098, 8.293], [8.67, 9.215, 6.853], [1.891, 0.118, 6.021], [8.769, 7.657, 10.672], [4.352, 3.371, 7.899], [5.407, 9.308, 12.112], [10.084, 5.055, 5.89], [0.534, 0.724, 6.725], [9.9, 4.292, 10.296], [1.067, 7.062, 6.343], [4.71, 0.426, 14.605], [4.35, 2.043, 12.413], [8.748, 9.251, 8.475], [8.274, 3.358, 5.481], [9.363, 3.619, 7.92], [5.638, 2.512, 8.487], [2.32, 1.614, 10.228], [6.79, 10.126, 12.04], [5.233, 6.167, 15.204], [10.03, 5.33, 14.07], [4.597, 10.316, 5.922], [0.81, 0.624, 8.354], [6.348, 6.304, 9.228], [3.662, 1.021, 13.512], [4.01, 6.271, 14.12], [2.168, 0.381, 9.244], [7.698, 5.417, 9.223], [7.718, 9.528, 13.243], [0.254, 5.678, 15.554], [0.181, 7.734, 19.189], [7.152, 8.96, 20.83], [3.589, 6.266, 20.524], [1.919, 0.868, 24.086], [1.917, 10.441, 20.386], [0.252, 6.226, 20.611], [3.668, 7.267, 24.518], [3.668, 10.074, 24.459], [7.166, 10.076, 24.466], [7.17, 2.017, 24.517], [3.668, 4.824, 24.464], [7.181, 1.024, 20.564], [7.27, 6.411, 16.968], [1.692, 1.14, 18.726], [8.908, 4.871, 22.51], [1.931, 8.901, 19.145], [8.917, 7.592, 22.702], [8.917, 0.87, 24.088], [5.417, 10.119, 22.505], [0.372, 4.021, 13.611], [9.171, 8.196, 14.862], [5.492, 10.296, 20.33], [5.498, 8.852, 18.824], [1.918, 6.119, 24.091], [8.931, 3.684, 18.996], [1.854, 6.471, 18.478], [8.907, 10.12, 22.504], [2.718, 5.746, 14.909], [7.166, 4.826, 24.472], [5.417, 4.87, 22.509], [5.419, 0.869, 24.09], [5.278, 3.567, 18.922], [5.298, 4.987, 20.417], [3.8, 8.986, 20.824], [3.668, 2.015, 24.516], [0.169, 3.455, 22.99], [0.193, 2.437, 19.1], [1.963, 5.023, 20.374], [1.916, 4.866, 22.508], [7.163, 6.205, 20.4], [3.67, 8.704, 22.987], [1.919, 2.34, 22.699], [5.418, 7.592, 22.705], [1.916, 10.115, 22.503], [3.659, 7.751, 19.097], [8.973, 5.113, 20.442], [0.166, 10.074, 24.456], [0.169, 7.267, 24.516], [0.115, 3.129, 16.953], [0.036, 8.962, 20.832], [0.169, 8.704, 22.986], [0.165, 3.7, 20.831], [7.168, 3.46, 22.993], [8.846, 10.323, 20.385], [7.17, 7.268, 24.519], [3.669, 3.456, 22.99], [0.07, 0.988, 20.6], [7.124, 2.446, 19.042], [0.17, 2.015, 24.515], [8.917, 6.121, 24.094], [5.42, 2.342, 22.704], [7.112, 3.705, 20.789], [7.144, 7.456, 18.855], [5.419, 6.12, 24.094], [8.918, 2.344, 22.702], [0.167, 4.825, 24.461], [5.261, 6.27, 18.671], [3.542, 2.212, 18.555], [3.659, 3.783, 20.926], [1.918, 7.589, 22.701], [3.553, 3.59, 16.765], [7.168, 8.709, 22.99], [6.758, 6.453, 12.909], [5.408, 4.818, 16.988], [1.787, 7.216, 16.358], [8.905, 1.101, 18.556], [4.928, 10.084, 16.618], [1.162, 3.334, 11.224], [8.978, 4.69, 16.908], [3.063, 10.188, 12.724], [7.216, 7.218, 14.826], [9.118, 6.324, 18.709], [6.337, 3.864, 12.164], [3.622, 8.221, 17.021], [1.954, 3.603, 18.957], [8.512, 5.172, 14.704], [1.828, 3.501, 15.469], [3.726, 0.981, 20.258], [8.77, 8.877, 18.858], [6.746, 1.232, 12.165], [9.153, 9.915, 16.75], [5.683, 1.029, 18.488], [7.133, 9.263, 16.392], [3.502, 0.92, 17.036], [7.187, 3.478, 17.106]]}, "structure_after_r2SCAN": {"cell_angstrom": [10.5, 10.5, 30.0], "elements": "O Si O O O O O O O O O O O Si Si Si O O Si Si O O O O Si Si O Si Si O Si O Si O O O O Si O Si Si O O O Si O O O O O Si O O O O O O O Si O Si O Si O O Si Si Si Si O O O Hf O O Hf Hf O O O O O O O O O O O O Hf O O O Hf O Hf O O O O O O Hf O Hf O O Hf Hf Hf O O Hf O O O Hf Hf O O O O Hf O Hf Hf O Hf O Hf O Hf O O Hf Hf O O O Hf O O O Hf O Gd Gd O Ce Ce Ce O Ce O O O O O Ce O O O Ce O O O O", "tags": "01100111000100001100110111110001100100111000001010010110000111100011001111121122222111212221111211212221112211212222112211212122112221122211121211111111111111111111111", "positions_angstrom": [[9.02, 7.674, 6.363], [9.23, 9.523, 13.697], [3.39, 7.995, 11.025], [6.569, 7.898, 8.972], [5.704, 0.952, 8.014], [3.506, 7.959, 13.631], [-0.046, 8.684, 17.068], [1.705, 9.465, 9.949], [7.184, 9.766, 6.425], [5.627, 4.313, 5.796], [6.888, 3.154, 7.681], [9.579, 0.294, 14.616], [9.786, 10.264, 6.322], [10.114, 6.482, 6.701], [3.222, 9.884, 6.643], [6.782, 3.162, 6.053], [10.173, 9.053, 12.475], [2.418, 4.649, 10.832], [4.653, 4.762, 7.062], [9.652, 3.538, 6.337], [5.562, 5.972, 10.586], [9.82, 6.51, 12.816], [3.261, 10.345, 8.195], [5.68, 2.565, 10.084], [5.711, 5.453, 12.085], [2.077, 7.9, 10.027], [0.857, 7.241, 10.872], [10.022, 7.624, 11.646], [9.175, 4.836, 8.959], [6.327, 1.685, 5.562], [5.993, 0.391, 6.49], [7.293, 9.905, 10.55], [3.754, 8.917, 12.303], [0.166, 2.249, 6.196], [3.303, 5.57, 6.638], [2.269, 2.064, 13.956], [5.41, 5.811, 8.028], [2.508, 6.942, 7.055], [4.245, 5.48, 12.798], [5.685, 2.487, 11.69], [7.846, 8.68, 9.662], [2.224, 7.022, 8.647], [3.272, 8.268, 6.562], [9.987, 6.098, 8.293], [8.67, 9.215, 6.853], [1.891, 0.118, 6.021], [8.729, 7.745, 10.677], [4.352, 3.371, 7.899], [5.325, 9.333, 12.218], [10.084, 5.055, 5.89], [0.534, 0.724, 6.725], [9.875, 4.319, 10.317], [1.067, 7.062, 6.343], [4.516, 0.583, 14.524], [4.247, 2.151, 12.339], [8.748, 9.251, 8.475], [8.274, 3.358, 5.481], [9.363, 3.619, 7.92], [5.638, 2.512, 8.487], [2.363, 1.614, 10.215], [6.689, 10.168, 12.008], [5.069, 6.44, 15.083], [9.85, 5.4, 13.977], [4.597, 10.316, 5.922], [0.81, 0.624, 8.354], [6.348, 6.304, 9.228], [3.497, 1.145, 13.388], [3.818, 6.401, 14.034], [2.168, 0.381, 9.244], [7.698, 5.417, 9.223], [7.667, 9.55, 13.168], [0.068, 5.729, 15.464], [-0.08, 7.908, 19.04], [6.886, 9.175, 20.663], [3.317, 6.447, 20.337], [1.64, 1.088, 23.889], [1.639, 10.617, 20.215], [-0.011, 6.416, 20.447], [3.389, 7.486, 24.321], [3.389, 10.293, 24.262], [6.888, 10.295, 24.269], [6.89, 2.237, 24.32], [3.389, 5.044, 24.267], [6.912, 1.219, 20.387], [7.058, 6.509, 16.816], [1.41, 1.312, 18.575], [8.629, 5.091, 22.313], [1.672, 9.056, 19.014], [8.638, 7.812, 22.506], [8.638, 1.09, 23.892], [5.138, 10.339, 22.308], [0.185, 4.079, 13.536], [9.104, 8.328, 14.826], [5.23, 10.47, 20.166], [5.245, 9.004, 18.671], [1.639, 6.338, 23.894], [8.652, 3.833, 18.854], [1.585, 6.647, 18.304], [8.628, 10.339, 22.307], [2.582, 5.786, 14.861], [6.887, 5.046, 24.275], [5.138, 5.09, 22.312], [5.14, 1.089, 23.893], [4.996, 3.717, 18.771], [5.021, 5.17, 20.232], [3.545, 9.174, 20.643], [3.389, 2.234, 24.319], [-0.11, 3.675, 22.794], [-0.08, 2.607, 18.959], [1.691, 5.212, 20.19], [1.637, 5.086, 22.311], [6.909, 6.392, 20.167], [3.391, 8.924, 22.79], [1.64, 2.56, 22.502], [5.139, 7.811, 22.508], [1.636, 10.335, 22.306], [3.4, 7.927, 18.943], [8.711, 5.303, 20.26], [-0.113, 10.294, 24.259], [-0.11, 7.486, 24.319], [-0.167, 3.229, 16.817], [-0.245, 9.163, 20.644], [-0.11, 8.923, 22.789], [-0.102, 3.904, 20.645], [6.889, 3.68, 22.796], [8.564, 10.503, 20.213], [6.891, 7.488, 24.322], [3.39, 3.675, 22.793], [-0.213, 1.175, 20.43], [6.833, 2.634, 18.894], [-0.109, 2.235, 24.318], [8.638, 6.34, 23.897], [5.142, 2.562, 22.507], [6.827, 3.914, 20.608], [6.877, 7.609, 18.618], [5.14, 6.339, 23.897], [8.639, 2.563, 22.505], [-0.112, 5.044, 24.264], [4.991, 6.428, 18.481], [3.249, 2.362, 18.407], [3.38, 3.982, 20.734], [1.639, 7.809, 22.504], [3.294, 3.646, 16.61], [6.889, 8.929, 22.793], [6.649, 6.537, 12.848], [5.129, 4.945, 16.792], [1.538, 7.409, 16.177], [8.645, 1.244, 18.384], [4.707, 10.239, 16.518], [1.194, 3.363, 11.129], [8.732, 4.806, 16.775], [2.948, 10.297, 12.598], [7.082, 7.393, 14.705], [8.899, 6.477, 18.522], [6.237, 3.92, 12.214], [3.375, 8.393, 16.887], [1.678, 3.772, 18.783], [8.322, 5.274, 14.583], [1.572, 3.588, 15.336], [3.457, 1.142, 20.076], [8.494, 9.034, 18.687], [6.64, 1.268, 12.194], [8.918, 10.098, 16.639], [5.434, 1.176, 18.316], [6.908, 9.297, 16.252], [3.216, 1.022, 16.924], [6.917, 3.597, 16.964]]}, "run_times": ["melt and quench of 2 cells with the learned potential PET-MAD, 64 runs (167 atoms): 2,707 to 6,148 s each on 4 vCPUs (AMD EPYC, Intel Xeon).", "r²SCAN relaxation in VASP, 127 runs (167 atoms): 1,610 to 22,745 s each on 16 vCPUs (AMD EPYC, Intel Xeon).", "HSE06 single point in VASP, 4 runs (167 atoms): 1,684 to 2,945 s each on 16 vCPUs (AMD EPYC, Intel Xeon).", "r²SCAN relaxation in VASP, with no result as it passed its time limit: 24,004 s on 16 vCPUs (Intel Xeon)."]}